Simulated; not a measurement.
{"fragment": "TaCl4", "formula": "TaCl4", "covered_by": "I*, 6 in the cell, or 4.3 a nm²", "face": "Al₃Ta(110)", "about": "Part of a network of reactions for the thermal atomic layer deposition of Al3Ta on itself. The slab was cut from the crystal at rev-vdW-DF2's lattice (a = 3.846, c = 8.550 Å), and is 8.1 Å thick, with its lowest 57% of atoms held and Al outermost. In rev-vdW-DF2 it had the lowest surface energy of 23 endings of 9 low-index faces that aren't polar, each in its smallest cell, at chemical potentials midway between those of the film's equilibria with its two neighbouring solids. In rev-vdW-DF2's tests of this slab with Cl, CO and an adatom, a finer k-mesh than the energies' moved an energy of adsorption by up to 0.01 eV (0.7%), a wider cell (where the site was the same) by 0.01 eV (0.6%), and more held layers by 0.04 eV (2.3%), where the percentages are of those energies' mean size.", "method": "Plane-wave PAW DFT in our DFT code. rev-vdW-DF2 made the structures and vibrations, from starts that learned potentials proposed, and r²SCAN+rVV10, optB88-vdW and RPBE are single points on those structures. optB88-vdW is close kin to rev-vdW-DF2, so their agreement shows little. RPBE has no dispersion, so it binds large fragments too weakly, to the slab and to each other. A star marks what is adsorbed. Energies are electronic, with no zero-point energy unless they say so. PET-MAD ran with D3 dispersion. The slab is Al66Ta18, with its lowest 48 atoms held, in a cell of 1.40 nm² by 25 Å, with a dipole correction. Its k-mesh is 2×2 shifted for structures and 3×3 for energies, which are extrapolated from a Gaussian smearing of 0.2 eV. Each energy had a search for lower electronic states. rev-vdW-DF2's also tested for a magnet, and the other methods have spin only where it found one. In a bond or a structure the slab's atoms are marked (s) and the layer's (l), and z is from the slab's highest atom under the layer alone. Atoms count as bonded within 1.22 times the sum of their covalent radii plus 0.1 Å, and hollows of different stacking aren't told apart. Wavenumbers are with the slab held still, so by the reduced mass the stretch of a bond to one of its atoms is too low, by up to about half where that atom is much the lighter. The layer is held still too, so the stretch of a heavy atom's bond to one of its light atoms can be several times too low. The layer's copies are spectators, and whatever the equation names is added to them. Every structure has that same count, which stay whole on the slab but are arranged anew, and its energy is taken against the layer alone, as its own search arranged it, which needn't be the lowest way. What is added can squeeze the spectators into the rest of a small cell, which can cost more than on a wide face at this coverage. Only a metal atom that is added, bare or in a complex, may bond to spectators, and not if one of its ligands is their like. Any other bond to one counts as another species, and so as another step. Whether such a layer would form, or last at a process's temperature, isn't tested here.", "the_layer_alone_in_rev-vdW-DF2": {"copies_by_their_bonds": {"I to 2 Al": 6}}, "known_errors": ["Against 9 binding energies of H, O and small molecules on Ru, Rh and Ir, derived from measurements, the mean absolute error was 0.33 eV (29% of the mean size) in rev-vdW-DF2, 0.49 (43%) in r²SCAN+rVV10, 0.33 (29%) in optB88-vdW and 0.29 (25%) in RPBE. In rev-vdW-DF2, all of them were too strong. RPBE's error is mostly that of NH₃ and two alkanes, which it binds too weakly or not at all. In rev-vdW-DF2, 7 differences between them of over 0.2 eV (0.61 on average) were 25% off, and 100% had the right sign. So rev-vdW-DF2 missed our pass mark (0.2 eV and 25%, with differences under 50% off and 85% right in sign). Trends between faces are barely tested. No measured case had a halogen, a precursor or a large ligand, or was on Mo or a compound.", "In all 26 whole reactions that were checked against tabulated enthalpies (of metal halides, carbonyls and RuO₄), all four methods put the way from the gaseous precursor to the film too far uphill, by a mean 1.6 to 1.9 eV a molecule (47% to 57% of the mean size). Their spread doesn't show this error, and how it's shared among the steps is unknown.", "That check is of clean faces. Among spectators only two values were checked, water's binding among O on Ru and CO's barrier to burning among O on Rh (with 0.44 of a layer, against the measured 0.5), and the mean absolute error was 0.18 eV (20% of the mean size) in rev-vdW-DF2, 0.33 (37%) in r²SCAN+rVV10, 0.18 (21%) in optB88-vdW and 0.27 (30%) in RPBE. These are too few for a pass.", "A lower arrangement may exist. A fragment that is no step's reactant has seldom had such a start.", "Of 161 random states and tops on covered faces, a search twice as long from another seed found one lower by over 0.1 eV for 29 (18%), by 1.12 eV at most, and only a higher one for 25. It found one for 1 of the 2 that had none.", "In 14 random cases with no spin in the narrower cells, VASP's r²SCAN+rVV10 gave the saddles' heights over their two ends within 0.008 eV of this program's on average (1.0% of their mean size), and 0.04 eV at worst."], "search": "The learned potential PET-MAD relaxed 68 starts, and then 32 changes to the lowest. Some were set aside, as it broke up (1 start); one of the slab's atoms left its site (1 start). Another learned potential relaxed the lowest again. DFT relaxed 5 of the proposed structures.", "reaction": "TaCl4(g) → TaCl4*", "its_energy_eV": {"covered": {"rev-vdW-DF2": -1.59, "r²SCAN+rVV10": -1.64, "optB88-vdW": -1.5, "RPBE": 0.88, "range": "2.52 eV, 180% of their mean size (0.14 eV without RPBE)", "signs": "differ, but only by RPBE's"}, "clean": {"rev-vdW-DF2": -3.34, "r²SCAN+rVV10": -3.39, "optB88-vdW": -3.31, "RPBE": -1.9}}, "rise_from_the_clean_face_eV": {"rev-vdW-DF2": 1.75, "r²SCAN+rVV10": 1.75, "optB88-vdW": 1.81, "RPBE": 2.78, "range": "1.03 eV, 51% of their mean size (0.06 eV without RPBE)", "signs": "agree"}, "in_rev-vdW-DF2": {"bonded": "Ta to 4 Al and 1 Ta; Cl to 1 Al (×3)", "bonded_on_the_clean_face": "Ta to 4 Al and 1 Ta; Cl to 1 Al (×4)", "bonds_to_the_slab_Å": {"Ta1–Ta(s)": [2.76], "Ta1–Al(s)": [2.97, 2.98, 3.14, 3.14], "Cl2–Al(s)": [2.76], "Cl4–Al(s)": [2.32], "Cl5–Al(s)": [2.38]}, "own_bonds_Å": {"Ta1–Cl2": 2.38, "Ta1–Cl3": 2.34, "Ta1–Cl4": 2.54, "Ta1–Cl5": 2.48}, "bader_charge_e": -1.35, "bader_charges_e": {"Ta1": 1.3, "Cl2": -0.62, "Cl3": -0.58, "Cl4": -0.73, "Cl5": -0.72}, "work_function_eV": {"the_layer_alone": 5.0, "with_it": 4.97}, "to_the_nearest_spectators_Å": ["Cl3–I(l) 3.46", "Cl5–I(l) 3.70", "Cl5–I(l) 3.75"], "structure_Å": "Ta1 0.00 0.00 1.53; Cl2 2.09 -0.81 2.33; Cl3 -2.05 0.43 2.58; Cl4 -0.70 -2.36 2.16; Cl5 0.83 2.22 2.29; Ta(s) 0.02 0.15 -1.22; Al(s) 1.47 -2.02 -0.08; Al(s) -1.33 2.29 -0.16; Al(s) -1.41 -2.10 -0.03; Al(s) 1.39 2.35 -0.02; I(l) -2.71 3.71 1.70; I(l) 4.51 2.20 2.67; I(l) 2.68 5.43 1.72"}, "doubts": ["Some of these results are doubtful; see the notes after them."], "notes_on_the_results": {"doubts": ["In rev-vdW-DF2 1 of 5 starts of TaCl4* didn't stay as they were. The lowest of those moved an atom of the surface by 1.9 Å, 0.81 eV below the given state, which may be short-lived.", "TaCl4* on the clean face had the program's warning on its electronic state: unconfirmed state."]}, "run_times": ["a search for a fragment's layers with the learned potential PET-MAD (102 atoms): 1,970 s on 16 vCPUs (AMD EPYC).", "anneals by molecular dynamics, and relaxations with a learned potential, and not DFT (90 atoms): 103 s on one shared H100.", "relaxations with a learned potential, and not DFT, 2 runs (90 to 95 atoms): 1 to 2 s each on one shared H100.", "rev-vdW-DF2 relaxation of a slab in our DFT code, 9 runs (90 to 95 atoms): 59 to 423 s each on 16 vCPUs (AMD EPYC, Intel Xeon).", "rev-vdW-DF2 single point on a slab in our DFT code, with a search for lower electronic states, 4 runs (90 to 95 atoms): 41 to 1,312 s each on 16 vCPUs (AMD EPYC, Intel Xeon).", "a search for a fragment's poses with the learned potential PET-MAD (89 atoms): 506 s on 16 vCPUs (Intel Xeon).", "a search for a fragment's poses among spectators with the learned potential PET-MAD (95 atoms): 286 s on 16 vCPUs (Intel Xeon).", "r²SCAN+rVV10 single point on a slab in our DFT code, with a search for lower electronic states, 2 runs (90 to 95 atoms): 145 to 147 s each on 16 vCPUs (AMD EPYC).", "optB88-vdW single point on a slab in our DFT code, with a search for lower electronic states, 2 runs (90 to 95 atoms): 44 to 59 s each on 16 vCPUs (AMD EPYC).", "RPBE single point on a slab in our DFT code, with a search for lower electronic states, 2 runs (90 to 95 atoms): 41 to 68 s each on 16 vCPUs (AMD EPYC).", "rev-vdW-DF2 force constants of an adsorbate by finite differences in our DFT code (95 atoms): 871 s on 16 vCPUs (Intel Xeon)."]}